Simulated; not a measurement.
{"formula": "CaVO3", "space_group": "R-3c", "property": "surface energy and work function", "of": {"face": "(1 0 -1 1)", "termination": "half a plane of CaO, with O at 0.25 Å beneath it as cut"}, "method": {"name": "r²SCAN on a slab", "program": "dft", "known_error": "In our r²SCAN tests on four faces of Fe and Ni, work functions were 0.25 to 1.0 eV too low, and Fe's mean surface energy matched measurement; other magnets' are untested."}, "notes": ["The slab was started in the crystal's magnetic order, and no other was tried at the face.", "The surface stress is rough: in our test on one face of a metal, it went from 0.8 to 1.9 N/m with the mesh and the thickness.", "The moments are sizes, for each element's outermost atoms, however deep those lie. Each is within a sphere whose radius is about 0.4 of its atom's shortest bond, so a change in that bond at the face changes the value by that alone.", "The cut leaves half of one plane on each side, and a face that ends in a whole plane can have very different values.", "The cut breaks 20.4 Ca–O (2.36 to 2.67 Å) and 12.2 V–O (1.91 Å) bonds per nm², besides 8.2 Ca–O (2.98 Å) contacts, for the two new faces together.", "The slab's atoms weren't shaken in DFT, so any distortion that orders the orbitals at the face may have been missed. In our tests with a U on six faces whose ions have a choice of orbitals, shaking lowered two surface energies, by 12 and 23%.", "The slab is bare and stoichiometric. A learned potential (PET-OMat) chose its cut and starting positions, from which r²SCAN relaxed it, with its middle held. A reconstruction may have been missed, and no other thickness was tried.", "The remaining notes are on the crystal's structure and ground state.", "Without a U, r²SCAN can turn an insulating oxide or halide with moments into a metal.", "r²SCAN can give a metal moments that are too large, or that the real one lacks, and can choose the wrong order."], "caution": "Some of these results are doubtful; see the notes after them.", "structure": {"cell": {"a": 5.344, "c": 12.956}, "sites": [["Ca", "6a", 0, 0, 0.25], ["V", "6b", 0, 0, 0], ["O", "18e", 0.4416, 0, 0.25]], "relaxed_in": "r²SCAN", "starting_structure": "a calculated one from the Open Quantum Materials Database", "slab": {"atoms": 60, "thickness_A": 13.1, "surface_cell": {"a": 5.34, "b": 9.17, "gamma": 90.0}}}, "values": {"surface_energy_J_per_m2": 1.23, "work_function_eV": 3.62, "tensile_surface_stress_averaged_over_directions_N_per_m": -0.9, "outer_atoms_move_out_from_slab_middle_A": {"Ca": -0.02, "O": -0.38}, "moment_within_spheres_of_topmost_atoms_μB": {"V": 0.3}, "their_moment_within_spheres_in_the_crystal_μB": {"V": 0.82}}, "ground_state": {"method": "r²SCAN", "program": "dft", "energy_above_hull_meV_per_atom": 8, "magnetic_order": "ferromagnetic", "kind_of_order_is_decided_in_this_method": false}, "notes_on_the_results": {"notes": ["Relaxing moves O atoms by up to 1.5 Å, so the values are of a face that has rearranged, and may no longer end as it was cut.", "Relaxed in a learned potential, the crystal itself gains a little by distorting, which may have lowered this surface energy by up to 0.09 J/m².", "In r²SCAN+U (U = 1 eV on V) the crystal has a gap of 0.16 eV. Here it's relaxed and cut without the U, which our slabs keep only for closed shells, or for magnets with a clear gap. The slab's d or f electrons may still have settled in other orbitals than the crystal's, which isn't checked directly.", "Another cut of this face gives 1.23 J/m², as the mean of its two sides.", "The remaining notes are on the crystal's structure and ground state.", "The crystal lies 8 meV per atom above another structure of this formula, one from the Materials Project in space group Pnma.", "The magnetic order is undecided, since the lowest states are too close to rank with confidence.", "The V ions lie on a symmetry axis and, by a rough count from the net moment, may have their d level partly filled, and no run started from a Jahn–Teller distortion that alternates from ion to ion. So r²SCAN could have missed a gap that needs such a distortion, or an order of the orbitals or charges."]}, "run_times": {"this_property": ["The learned potential PET-OMat, first guess at the structure, which DFT may not use (10 atoms): 8 s on 4 vCPUs (Intel Xeon).", "The learned potential PET-OMat, screening and relaxations of candidate slabs, 3 runs (at most 96 atoms): from 85 s (1 face) to 4.4 min (13 faces) on 16 vCPUs (AMD EPYC), summing to 7.7 min.", "r²SCAN relaxation in a fixed cell, 4 runs (spin-polarised, cell with vacuum): from 87 s (30 atoms, 49 k-points, 7 steps) to 12 min (60 atoms, 28 k-points, 10 steps) on 16 vCPUs, summing to 19 min.", "r²SCAN single point, 8 runs (spin-polarised): from 21 s (10 atoms, 1,815 k-points) to 3.7 min (60 atoms, 66 k-points, cell with vacuum) on 16 vCPUs (AMD EPYC), summing to 15 min.", "Together these used 11 vCPU-hours.", "These runs were for 4 cuts of its faces together."]}}